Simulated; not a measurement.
{"formula": "Cu2Au3", "space_group": "Immm", "property": "relaxed structure and formation energy", "method": {"name": "r²SCAN", "program": "dft", "known_error": "On alloys and other crystals with few anions or none in our tests, it missed measured formation enthalpies by 0.05 eV per atom and volumes by 1.5% on average. Its competing phases and elements may have used any of our builds. Put on one zero, their energies agreed within 0.13 meV per atom in nine of ten, but about one magnetic run in fifty ended in another state."}, "notes": ["A learned potential took the relaxation's first steps, and DFT finished it. No distortion of lower symmetry was looked for, except any that an order of spins or orbitals brings, so the crystal may be unstable against one.", "The values with spin–orbit coupling rest on a further run, with no atom moved. All the others leave it out.", "The hull is built from a list of measured and predicted phases of these elements, in the same method. Most of those were relaxed by a learned potential and then loosely by DFT, which in a few left the potential's cell as it was.", "In our tests the cohesive energies of 22 transition metals missed by 0.4 eV per atom on average, and a compound carries its elements' errors in proportion.", "The states at the Fermi level are averaged over about 0.1 eV.", "A label such as Au1 counts that element's sites, in the structure's order.", "The formation energy is relative to fcc Cu and fcc Au."], "structure": {"cell": {"a": 2.872, "b": 3.452, "c": 15.307}, "sites": [["Cu", "4i", 0, 0, 0.4041], ["Au", "2a", 0, 0, 0], ["Au", "4i", 0, 0, 0.1904]], "relaxed_in": "r²SCAN", "before_relaxation": {"source": "a calculated one from the Alexandria database", "space_group": "Immm", "cell": {"a": 2.855, "b": 3.642, "c": 15.165}, "sites": [["Cu", "4i", 0, 0, 0.4037], ["Au", "2a", 0, 0, 0], ["Au", "4i", 0, 0, 0.1914]]}}, "values": {"formation_energy_eV_per_atom": -0.044, "energy_above_hull_meV_per_atom": 6, "cohesive_energy_eV_per_atom": 3.66, "band_gap_eV": 0.0, "states_at_fermi_level_per_eV_per_atom": 0.27, "unenhanced_sommerfeld_coefficient_mJ_per_K2_per_mol_of_atoms": 0.65, "density_g_per_cm3": 15.71, "volume_Å3_per_atom": 15.18, "magnetic_order": "none", "formation_energy_with_spin_orbit_eV_per_atom": -0.052, "band_gap_with_spin_orbit_eV": 0.0, "states_at_fermi_level_with_spin_orbit_per_eV_per_atom": 0.28, "dimensions_of_bonding": 3, "is_polar": false, "nearest_neighbours_Å": {"Cu–Au": 2.67}, "neighbours": {"Cu": "9 Au (4 at 2.67, 4 at 2.68 and 1 at 3.27 Å) and 3 Cu (2 at 2.87 and 1 at 2.94 Å)", "Au1": "8 Cu at 2.68 Å and 4 Au (2 at 2.87 and 2 at 2.91 Å) [cuboctahedron]", "Au2": "5 Cu (4 at 2.67 and 1 at 3.27 Å) and 7 Au (2 at 2.87, 4 at 2.89 and 1 at 2.91 Å)"}, "lowest_mixture_of_other_formulas": [{"formula": "CuAu2", "space_group": "I4/mmm", "share_of_atoms": 0.6, "formation_energy_eV_per_atom": -0.046, "structure_is_from": "Alexandria"}, {"formula": "CuAu", "space_group": "P4/mmm", "share_of_atoms": 0.4, "formation_energy_eV_per_atom": -0.055, "structure_is_from": "the Materials Project"}], "energy_above_that_mixture_meV_per_atom": 6}, "notes_on_the_results": {"notes": ["Another structure of this formula, one from Alexandria in space group I4/mmm, lies 6 meV per atom below the crystal. That structure has a formation energy of −0.050 eV per atom and 15.2 Å³ per atom, and is listed with 5 atoms in its primitive cell. On its own mesh of k-points, that structure's gap is zero in r²SCAN.", "No lower state came from starting with parallel spins."]}, "run_times": {"relaxation_and_ground_state": ["The learned potential PET-MAD, first guess at the structure, which DFT may not use (5 atoms): 11 s on 4 vCPUs (AMD EPYC).", "r²SCAN single point, 5 runs (5 atoms): from 9 s (432 k-points, light settings) to 23 s (1,296 k-points) on 4 vCPUs (Intel Xeon), summing to 71 s.", "r²SCAN relaxation (5 atoms, 512 k-points, 5 steps): 20 s on 4 vCPUs (Intel Xeon).", "r²SCAN relaxation (5 atoms, 1,296 k-points, 5 steps): 15 s on 16 vCPUs (Intel Xeon).", "r²SCAN single point with band energies (5 atoms, 640 k-points, bands at 477 k-points): 37 s on 4 vCPUs (Intel Xeon).", "r²SCAN single point with density of states (5 atoms, 240 k-points, 1,920-point k-mesh for the density of states): 22 s on 4 vCPUs (Intel Xeon).", "r²SCAN+SOC single point with density of states (5 atoms, 240 k-points, 1,920-point k-mesh for the density of states): 19 s on 16 vCPUs (Intel Xeon).", "Together these used 20 vCPU-minutes."]}}